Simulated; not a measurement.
{"formula": "Y2RuIr3Ge4", "space_group": "P-4m2", "property": "Mössbauer parameters", "of": {"nucleus": "193Ir"}, "method": {"name": "r²SCAN", "program": "dft", "known_error": "These runs use's own PAW data, which differ from the ground state's."}, "notes": ["Spin–orbit coupling is left out, which can move the gradients at and beside Ir. In our tests it moved some heavy elements' by next to nothing, and Bi's in Bi₂Se₃ by over half."], "structure": {"cell": {"a": 4.247, "c": 9.834}, "sites": [["Y", "2g", 0, 0.5, 0.2489], ["Ru", "1a", 0, 0, 0], ["Ir", "1b", 0.5, 0.5, 0], ["Ir", "2g", 0, 0.5, 0.6278], ["Ge", "1c", 0.5, 0.5, 0.5], ["Ge", "1d", 0, 0, 0.5], ["Ge", "2g", 0, 0.5, 0.8736]], "relaxed_in": "r²SCAN", "starting_structure": "a calculated one from the Alexandria database"}, "values": {"sites": {"Ir1": {"isomer_shift_mm_per_s": -0.25, "quadrupole_splitting_mm_per_s": 3.51, "Vzz_1e21_V_per_m2": 22.8, "asymmetry": 0, "Vzz_axis": "along c"}, "Ir2": {"isomer_shift_mm_per_s": 0.85, "quadrupole_splitting_mm_per_s": -0.65, "Vzz_1e21_V_per_m2": -4.11, "asymmetry": 0.33, "Vzz_axis": "along c (towards a neighbouring Ge)"}}, "mean_isomer_shift_mm_per_s": 0.48}, "ground_state": {"method": "r²SCAN", "program": "dft", "energy_above_hull_meV_per_atom": 35, "magnetic_order": "none"}, "notes_on_the_results": {"notes": ["The parameters are for atoms at rest. Velocities are for the γ ray of 73 keV. The splitting has the sign of eQVzz, for the ground level's tabulated quadrupole moment Q of +751 mb (Stone, IAEA, INDC(NDS)-0833, 2021). A site's number counts its element's sites in the structure's order.", "By Löwdin's projections in the DFT code, Ir1's d orbitals hold 8.12 electrons, and dxy + dx²−y² − (dxz + dyz)/2 − dz² is −0.18, with z along the axis of Vzz; Ir2's d orbitals hold 8.16 electrons, and dxy + dx²−y² − (dxz + dyz)/2 − dz² is −0.04, with z along the axis of Vzz. These counts move charge from anions to cations, so they compare only between sites with like neighbours, and to about 0.03 electron. A positive imbalance makes Vzz more positive, but uneven p orbitals, which aren't counted, often outweigh it.", "The isomer shift is against Ir metal, from the density at the nucleus by a straight line that is fitted to the measured shifts of 7 sites. So few sites make the known error itself unsure, and five of them are complex ions, which we calculated in salts of our own choice."]}, "run_times": {"this_property": ["r²SCAN single point with electric field gradients (10 atoms, 2,250 k-points): 1.9 min on 4 vCPUs (Intel Xeon).", "r²SCAN single point with electric field gradients on a coarser k-mesh as a check (10 atoms, 1,024 k-points): 53 s on 4 vCPUs (Intel Xeon).", "r²SCAN single point (10 atoms, 486 k-points): 36 s on 4 vCPUs (AMD EPYC).", "Together these used 13 vCPU-minutes."]}}